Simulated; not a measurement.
{"formula": "Ni3Pt2", "space_group": "I4/mmm", "property": "band gap", "method": {"name": "HSE06, without phonons or spin–orbit coupling", "program": "dft", "known_error": "In our tests HSE06 closed several narrow gaps, of up to 0.3 eV, and an optical one of 0.75 eV. A zero can also be false where the real crystal has a lower symmetry."}, "notes": ["The remaining notes are on the crystal's structure and ground state.", "r²SCAN can give a metal moments that are too large, or that the real one lacks, and can choose the wrong order."], "caution": "The crystal's structure or ground state is in some doubt; see the notes after the results.", "structure": {"cell": {"a": 2.685, "c": 17.494}, "sites": [["Ni", "2a", 0, 0, 0], ["Ni", "4e", 0, 0, 0.4118], ["Pt", "4e", 0, 0, 0.1896]], "relaxed_in": "r²SCAN", "starting_structure": "a calculated one from the Alexandria database"}, "values": {"band_gap_eV": 0.0}, "ground_state": {"method": "r²SCAN", "program": "dft", "energy_above_hull_meV_per_atom": 92, "band_gap_eV": 0.0, "band_gap_with_spin_orbit_eV": 0.0, "magnetic_order": "ferromagnetic"}, "notes_on_the_results": {"notes": ["Neither spin has a gap at the Fermi level in HSE06.", "The remaining notes are on the crystal's structure and ground state.", "Another structure of this formula, one from Alexandria in space group P-1, lies 53 meV per atom below the crystal."]}, "run_times": {"this_property": ["HSE06 single point with band energies (5 atoms, 288 k-points, bands at 8 k-points, spin-polarised): 29 s on 16 vCPUs (AMD EPYC).", "HSE06 single point (5 atoms, 288 k-points, spin-polarised): 19 s on 16 vCPUs (AMD EPYC).", "Together these used 13 vCPU-minutes."]}}